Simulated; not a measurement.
{"formula": "Mg2InSn", "space_group": "P4/mmm", "property": "optical response and colour of a metal", "method": {"name": "r²SCAN", "program": "dft", "known_error": "In our tests on 21 metals, its reflectance near 633 nm missed the measured one by 4 percentage points in the median, but by 19 to 28 in copper, TiN and AuAl₂, and in an earlier test by 38 in VN."}, "notes": ["The spectrum is that of independent particles, without local fields or spin–orbit coupling. The free electrons' damping isn't calculated, but taken as 0.1 eV. The transitions between bands are smeared by 0.1 eV, and their lifetimes, which would smooth peaks and dips, are left out.", "A reflectance is a flat surface's at normal incidence, and the colour is that of its mirror reflection in daylight. They and ε are means over polarisations. The film is free-standing and has that mean ε, and the sunlight is AM1.5G. The sphere is far smaller than the wavelength, and a value for a range is a mean over photon energy. The dip is the lowest clear local minimum from 390 to 750 nm, and its place is only rough.", "The lowest plasmon is taken as the first energy at which ε₁ rises through zero with an ε₂ under 2, or under 5 if that zero is sharp. The strongest peak of energy loss can lie far higher. Over 8 eV ε₁ often grazes zero, so the plasmon can be many eV wide, and another zero could have counted. Its energy hasn't been tested against measurement."], "values": {"unscreened_plasma_energy_of_free_electrons_eV": 8.86, "least_unscreened_plasma_energy_over_polarisations_eV": 8.14, "polarisation_of_plasmon_and_onset": "across c", "lowest_plasmon_eV": 12.21, "interband_onset_eV": null, "reflectance_percent": {"450 nm": 76, "550 nm": 80, "633 nm": 72, "650 nm": 70}, "permittivity_at_633_nm": {"ε1": -17, "ε2": 25}, "dip_in_reflectance": {"wavelength_nm": 720, "reflectance_percent": 65}, "interband_ε2": {"0.5 eV": 22, "0.75 eV": 16, "1 eV": 50, "1.25 eV": 20, "1.5 eV": 13, "2 eV": 23, "3 eV": 12, "5 eV": 1.7}, "plasmonic_quality_−ε1/ε2_at_633_nm": 0.67, "colour_CIELAB": {"L*": 91, "a*": -4, "b*": 2, "C*": 4}, "sunlight_absorbed_by_an_opaque_piece_percent": 19, "daylight_through_a_10_nm_film_percent": 15, "width_of_hyperbolic_range_eV": 0.0, "absorption_of_a_small_sphere_in_water_um2_per_um3": {"400 to 700 nm": 7.6, "700 to 1350 nm": 3.6}, "mean_interband_ε2_from_800_to_2500_nm": 24}, "structure": {"cell": {"a": 4.621, "c": 4.321}, "sites": [["Mg", "2e", 0, 0.5, 0.5], ["In", "1a", 0, 0, 0], ["Sn", "1c", 0.5, 0.5, 0]], "relaxed_in": "r²SCAN", "starting_structure": "a calculated one from the Alexandria database"}, "ground_state": {"method": "r²SCAN", "program": "dft", "energy_above_hull_meV_per_atom": 82, "magnetic_order": "none"}, "notes_on_the_results": {"notes": ["The free electrons' plasma energy is 8.86 eV (9.2 across c and 8.1 along c). The plasmon is given for light polarised across c, where the crystal conducts best. With the transitions between bands, the lowest plasmon lies at 12.21 eV, where that polarisation's ε₁ rises through zero and ε₂, with the free electrons' part, is 0.10.", "Up to 8 eV, the mean ε₂ of the transitions between bands has local peaks of 48 at 1.0 eV and 23 at 2.0 eV. For light polarised across c, the ε₂ of the transitions between bands is already over 1 at 0.3 eV, the lowest energy that is looked at, so no onset is given. A clear window, in which it stays under 1 just above the plasmon, is looked for only where the plasmon lies under 5 eV.", "At 633 nm, by axis, ε is −34 + 26i across c and 17 + 24i along c. Depending on the polarisation, it reflects 83% across c and 52% along c, a contrast of 31 points.", "Between 0.5 and 5 eV, a small sphere of it in water absorbs with its most prominent peak at 1.55 eV, where its cross-section for each volume is 9.9 μm² per μm³ and ε is −3.8 + 6.5i for the polarisation that absorbs most. By 5 eV that cross-section has risen further, to 75. The sphere's plasmon needs ε₁ near −3.5 and a small ε₂.", "From 1.62 eV to 2.20 eV, ε₁ is negative for one polarisation and positive for another. But to count as hyperbolic it has to be larger in size than ε₂ in both, and no such range is 0.05 eV wide. Within that stretch it comes nearest at 1.80 eV, where ε is −26 + 27i across c and 12 + 13i along c."]}, "run_times": {"this_property": ["r²SCAN single point with independent-particle optics (4 atoms, 640 k-points, 320-point k-mesh for the optics, 53 bands, k·p interpolation between the k-points): 44 s on 4 vCPUs (AMD EPYC)."]}}